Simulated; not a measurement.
{"formula": "Cu2CdSnTe2S2", "space_group": "Fmm2", "property": "surface energy and work function", "of": {"face": "(1 1 1)", "terminations": ["half a plane of S, with Cu at 0.78 Å beneath it as cut", "half a plane of S, with Cd at 0.76 Å beneath it as cut"]}, "method": {"name": "r²SCAN+rVV10 on a slab", "program": "dft", "known_error": "In our r²SCAN tests, work functions were 0.2 eV too low on average and up to 0.7 (37 faces of 16 crystals), and five elements' mean surface energies within 21% of measurement; compounds' are untested."}, "notes": ["The surface stress is rough: in our test on one face of a metal, it went from 0.8 to 1.9 N/m with the mesh and the thickness.", "The cut leaves half of one plane on each side, and a face that ends in a whole plane can have very different values.", "The slab's two sides differ, so its energy and stress are their means, and any pair of numbers is in the order of the terminations.", "The slab is bare and stoichiometric. A learned potential (PET-OMat) chose its cut and starting positions, from which r²SCAN+rVV10 relaxed it, with its middle held. A reconstruction may have been missed, and no other thickness was tried.", "The values leave out spin–orbit coupling.", "The remaining notes are on the crystal's structure and ground state.", "r²SCAN+rVV10 puts Cu's and Ag's filled d levels too high, so such a compound's gap is typically 0.6 to 1.1 eV too narrow, and can close."], "caution": "Some of these results are doubtful; see the notes after them.", "structure": {"cell": {"a": 8.31, "b": 8.333, "c": 11.581}, "sites": [["Cu", "8b", 0.25, 0.25, 0], ["Cd", "4a", 0, 0, 0.2059], ["Sn", "4a", 0, 0, 0.7189], ["Te", "8c", 0, 0.247, 0.3694], ["S", "8d", 0.2372, 0, 0.5879]], "relaxed_in": "r²SCAN+rVV10", "starting_structure": "a calculated one from the Open Quantum Materials Database", "slab": {"atoms": 48, "thickness_A": 15.7, "surface_cell": {"a": 7.13, "b": 10.95, "gamma": 78.1}}}, "values": {"mean_surface_energy_J_per_m2": 0.57, "work_function_eV": [5.53, 4.91], "mean_tensile_surface_stress_averaged_over_directions_N_per_m": 0.5, "outer_atoms_move_out_from_slab_middle_A": [{"S": -0.23}, {"S": 0.15}]}, "ground_state": {"method": "r²SCAN+rVV10", "program": "dft", "energy_above_hull_meV_per_atom": 58, "magnetic_order": "none"}, "notes_on_the_results": {"notes": ["Relaxing forms new Cd–S bonds of 2.53 Å in place of severed ones.", "It moves Cd atoms by up to 2.7 Å, so the values are of a face that has rearranged, and may no longer end as it was cut.", "The cut breaks 2.6 Cd–Te (2.80 Å), 2.6 Cu–S (2.32 Å), 2.6 Cu–Te (2.57 Å), 1.3 Cd–S (2.58 Å) and 1.3 Sn–S (2.49 Å) bonds per nm², for the two new faces together.", "Another cut of this face gives 0.5 J/m², as the mean of its two sides."]}, "run_times": {"this_property": ["The learned potential PET-OMat, first guess at the structure, which DFT may not use (8 atoms): 9 s on 4 vCPUs (AMD EPYC).", "The learned potential PET-OMat, screening and relaxations of candidate slabs, 3 runs (at most 112 atoms): from 42 s (1 face) to 5.8 min (13 faces) on 16 vCPUs (AMD EPYC), summing to 8.3 min.", "r²SCAN+rVV10 relaxation in a fixed cell, 4 runs (cell with vacuum): from 55 s (24 atoms, 36 k-points, 5 steps) to 8.2 min (48 atoms, 24 k-points, 16 steps) on 16 vCPUs (AMD EPYC), summing to 15 min.", "r²SCAN+rVV10 single point, 7 runs: from 23 s (8 atoms, 1,024 k-points) to 2.9 min (48 atoms, 40 k-points, cell with vacuum) on 16 vCPUs (AMD EPYC), summing to 11 min.", "r²SCAN+rVV10 single point with band energies, 2 runs (cell with vacuum): 1.8 min (24 atoms, 100 k-points, bands at 38 k-points) and 3.7 min (48 atoms, 40 k-points, bands at 17 k-points) on 16 vCPUs (AMD EPYC).", "Together these used 11 vCPU-hours.", "These runs were for 4 cuts of its faces together."]}}